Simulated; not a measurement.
{"formula": "LiNbO3", "space_group": "R3c", "property": "electric field gradients and quadrupole couplings", "method": {"name": "r²SCAN", "program": "dft", "known_error": "In our tests on 74 crystals, 83 quadrupole couplings of various elements lay typically 10% from the measured ones, and within 25% four times in five, though small ones can be far off."}, "notes": ["The gradients are for atoms at rest. Vzz is the tensor's principal value of largest size. A coupling is the size of eQVzz/h, for the isotope's tabulated quadrupole moment Q (Stone, IAEA, INDC(NDS)-0833, 2021).", "The remaining notes are on the crystal's structure and ground state.", "In a wide-gap oxide of Ti, V, Nb, Ta, Mo or W, the gap in r²SCAN is typically 0 to 15% below the measured edge of absorption, by our tests."], "caution": "Some of these results are doubtful; see the notes after them.", "values": {"sites": {"Li": {"Vzz_1e21_V_per_m2": 0.057, "asymmetry": 0.0, "isotope": "7Li", "quadrupole_coupling_size_MHz": 0.055, "highest_NQR_line_MHz": 0.028}, "Nb": {"Vzz_1e21_V_per_m2": 3.25, "asymmetry": 0.0, "Vzz_axis": "along c", "isotope": "93Nb", "quadrupole_coupling_size_MHz": 25.2, "highest_NQR_line_MHz": 4.2}, "O": {"Vzz_1e21_V_per_m2": 2.04, "asymmetry": 0.91, "isotope": "17O", "quadrupole_coupling_size_MHz": 1.26, "highest_NQR_line_MHz": 0.339}}}, "structure": {"cell": {"a": 5.138, "c": 13.885}, "sites": [["Li", "6a", 0, 0, 0], ["Nb", "6a", 0, 0, 0.218], ["O", "18b", 0.0448, 0.3436, 0.281]], "relaxed_in": "r²SCAN", "starting_structure": "a calculated one from the Materials Project"}, "measured": ["The measured quadrupole coupling of its Li atoms is 0.0552 MHz, for ⁷Li (quoted by Lynch, thesis, 2017).", "The measured quadrupole coupling of its Nb atoms is 22.02 MHz, for ⁹³Nb (quoted by Lynch, thesis, 2017)."], "ground_state": {"method": "r²SCAN", "program": "dft", "energy_above_hull_meV_per_atom": 0, "magnetic_order": "none"}, "notes_on_the_results": {"notes": ["By Löwdin's projections, Nb's d orbitals hold 3.04 electrons, and dxy + dx²−y² − (dxz + dyz)/2 − dz² is +0.03, with z along the axis of Vzz. These counts move charge from anions to cations, so they compare only between sites with like neighbours, and to about 0.03 electron. A positive imbalance makes Vzz more positive, but uneven p orbitals, which aren't counted, often outweigh it.", "Where the asymmetry is near 1, Vzz's sign and axis say little.", "The remaining notes are on the crystal's structure and ground state.", "The crystal's relaxation began in space group P1 with 50 atoms in the primitive cell, and ended within 0.03 Å of the higher symmetry of space group R3c."]}, "run_times": {"this_property": ["r²SCAN single point with electric field gradients (10 atoms, 432 k-points): 10 s on 4 vCPUs (AMD EPYC).", "r²SCAN single point (10 atoms, 432 k-points): 10 s on 4 vCPUs (AMD EPYC).", "Together these used 80 vCPU-seconds."]}}